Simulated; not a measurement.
{"formula": "HfPdPt2", "space_group": "P4/mmm", "property": "orbital make-up of the electronic states", "method": {"name": "r²SCAN, with Löwdin's projections of the states", "program": "our DFT code", "known_error": "In our tests on 61 crystals, our DFT code and VASP agreed within 0.05 eV on a centre and 1 point on a share nine times in ten, but another choice of orbitals often changes a share by 10 to 60% of itself, and typically moves a centre by 0.1 eV, or by 0.3 for an early metal's d and 0.7 for a metal's p."}, "notes": ["Our DFT code projects the states on free atoms' orbitals, made orthogonal by Löwdin's method, and our own script averages over energy, so counts and shares are approximate.", "A shell's centre is the mean energy of the middle 80% of its filled states, over all its element's atoms, and its marks are the means around their 10% and 90% points. Its count includes its share of the bonds, so a formally empty shell has one too.", "Energies are from the Fermi level, and states are counted down to −12 eV, or −17 for Hf 5d. A shell may have gaps between its marks, so its centre is a mean and needn't be a level. Weight in a distant band can pull a mark far out, and the centre too.", "Densities of states are of both spins, and are converged to about 5%, except beside narrow peaks and in dips. Those at the Fermi level are averaged over about 0.1 eV, so beside a steep edge they take in its tail.", "These states are calculated without spin–orbit coupling, which would split Hf 5d and Pt 5d."], "caution": "Some of these results are doubtful; see the notes after them.", "structure": {"cell": {"a": 4.01, "c": 3.973}, "sites": [["Hf", "1a", 0, 0, 0], ["Pd", "1c", 0.5, 0.5, 0], ["Pt", "2e", 0, 0.5, 0.5]], "relaxed_in": "r²SCAN", "starting_structure": "a calculated one from the Open Quantum Materials Database"}, "values": {"filled_shells": {"Hf 5d": {"electrons_per_atom": 2.8, "centre_eV": -4.6, "lower_mark_eV": -7.0, "upper_mark_eV": -2.0}, "Pd 4d": {"electrons_per_atom": 9.2, "centre_eV": -4.24, "lower_mark_eV": -6.4, "upper_mark_eV": -2.2}, "Pt 5d": {"electrons_per_atom": 9.0, "centre_eV": -4.45, "lower_mark_eV": -6.5, "upper_mark_eV": -2.2}}, "states_at_the_fermi_level_per_eV_per_atom": 0.084, "mean_states_per_eV_per_atom_in_ranges_from_the_fermi_level": {"−1.5 to 0 eV": 0.22, "−0.3 to 0 eV": 0.05, "0 to 0.3 eV": 0.31, "0 to 1.5 eV": 0.99}, "shares_at_the_fermi_level_percent": {"Hf 5d": 23, "Pt 5d": 13, "Pd 4d": 11, "the rest": 53}, "states_at_the_fermi_level_per_eV_per_atom_of_its_element": {"Hf 5d": 0.076, "Pd 4d": 0.036, "Pt 5d": 0.023}}, "ground_state": {"method": "r²SCAN", "program": "our DFT code", "energy_above_hull_meV_per_atom": 0, "magnetic_order": "none"}, "notes_on_the_results": {"notes": ["Within 1.5 eV of the Fermi level the density of states, per eV and atom and averaged over about 0.1 eV, is highest (1.50) at +1.20 eV. Within 1.5 eV of the Fermi level it is lowest (0.033) at −0.45 eV.", "The rest of the states lies in shells that aren't named, such as most elements' outer s, or in no orbital, as between the atoms. At the Fermi level it is so large that the named shells are a poor description. Most metals' empty p shells aren't projected on, so their neighbours' counts and shares take in part of that weight."]}, "run_times": {"this_property": ["Our DFT code, r²SCAN single point with density of states (4 atoms, 9×9×9 k-mesh, 4,352-point k-mesh for the density of states): 23 s on 4 vCPUs (AMD EPYC)."]}}